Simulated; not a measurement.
{"formula": "Rb2Ag2NpS4", "space_group": "C2/m", "property": "electric field gradients and quadrupole couplings", "method": {"name": "r²SCAN+rVV10", "program": "dft", "known_error": "In our tests on 74 crystals, none a known magnet or with a U, 83 quadrupole couplings lay typically 10% from the measured ones, but small ones can be far off, and in four salts with nearly degenerate d orbitals Fe's Mössbauer splittings were mostly 1.6 to 3 times too large."}, "notes": ["The gradients are for atoms at rest. Vzz is the tensor's principal value of largest size. A coupling is the size of eQVzz/h, for the isotope's tabulated quadrupole moment Q (Stone, IAEA, INDC(NDS)-0833, 2021). A site's number counts its element's sites in the structure's order.", "Spin–orbit coupling is left out, which can move the gradients at and beside Np. In our tests it moved some heavy elements' by next to nothing, and Bi's in Bi₂Se₃ by over half.", "The gradients are those of the magnetic state, whose order, uneven filling of the orbitals or slight distortion can give a site a gradient or an asymmetry that the structure's symmetry forbids. Where it makes a site's atoms differ, the largest is given. An NQR line leaves out the hyperfine field of that order, which would split it.", "The remaining notes are on the crystal's structure and ground state.", "A partly filled 5f shell has several states in r²SCAN, and a calculation can end in one that is up to 0.1 eV per atom above the lowest, with another gap and another ranking of the magnetic orders.", "The ground state's moments on neptunium are the spins alone, without the orbital moments that spin–orbit coupling brings. The real moments on neptunium, and their order, may be quite different, or they may vanish.", "r²SCAN puts the filled 5f levels of neptunium too high and the empty ones too low, so the real gap may be much wider than r²SCAN's.", "r²SCAN+rVV10 can choose the wrong magnetic order, or give one to a crystal that really has none."], "caution": "Some of these results are doubtful; see the notes after them.", "structure": {"cell": {"a": 14.947, "b": 4.109, "c": 7.815, "beta": 109.94}, "sites": [["Rb", "4i", 0.1352, 0, 0.5671], ["Ag", "4i", 0.3195, 0, 0.0191], ["Np", "2a", 0, 0, 0], ["S", "4i", 0.1901, 0, 0.1865], ["S", "4i", 0.4892, 0, 0.2299]], "relaxed_in": "r²SCAN+rVV10", "starting_structure": "a calculated one from the Alexandria database"}, "values": {"sites": {"Rb": {"Vzz_1e21_V_per_m2": -2.86, "asymmetry": 0.11, "Vzz_axis": "at 35° to its shortest bond (to S)", "isotope": "87Rb", "quadrupole_coupling_size_MHz": 9.23, "highest_NQR_line_MHz": 4.63}, "Ag": {"Vzz_1e21_V_per_m2": 1.82, "asymmetry": 0.47}, "Np": {"Vzz_1e21_V_per_m2": null}, "S1": {"Vzz_1e21_V_per_m2": 4.17, "asymmetry": 0.92, "isotope": "33S", "quadrupole_coupling_size_MHz": 7.0, "highest_NQR_line_MHz": 3.96}, "S2": {"Vzz_1e21_V_per_m2": 3.63, "asymmetry": 0.38, "isotope": "33S", "quadrupole_coupling_size_MHz": 6.1, "highest_NQR_line_MHz": 3.12}}}, "ground_state": {"method": "r²SCAN+rVV10", "program": "dft", "energy_above_hull_meV_per_atom": 0, "magnetic_order": "antiferromagnetic"}, "notes_on_the_results": {"notes": ["In 10²¹ V/m², Vzz comes out as +14.7 (asymmetry 0.08) at Np. That isn't given as a value, since the f shell may be partly filled, and this calculation can't be relied on for which of its orbitals are filled.", "Where the asymmetry is near 1, Vzz's sign and axis say little."]}, "run_times": {"this_property": ["r²SCAN+rVV10 single point with electric field gradients (18 atoms, 100 k-points, spin-polarised): 3.9 min on 16 vCPUs (Intel Xeon)."]}}